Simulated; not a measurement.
{"fragment": "C2H5", "formula": "C2H5", "face": "Cu(111)", "about": "Part of a network of reactions for the thermal atomic layer deposition of Cu on itself. The slab was cut from the crystal at rev-vdW-DF2's lattice (a = 3.608 Å), and is 6.2 Å thick, with its lowest 50% of atoms held. In rev-vdW-DF2's tests of this slab with Cl, CO and an adatom, a finer k-mesh than the energies' moved an energy of adsorption by up to 0.02 eV (1.4%), a wider cell (where the site was the same) by 0.03 eV (2.2%), and more held layers by 0.04 eV (3.0%), where the percentages are of those energies' mean size.", "method": "Plane-wave PAW DFT. rev-vdW-DF2 made the structures and vibrations, from starts that learned potentials proposed, and r²SCAN+rVV10, optB88-vdW and RPBE are single points on those structures. optB88-vdW is close kin to rev-vdW-DF2, so their agreement shows little, and RPBE has no dispersion, so it binds large fragments too weakly. A star marks what is adsorbed. Each fragment is alone in its cell on a clean face, where a film that grows is crowded and rough. Energies are electronic, with no zero-point energy unless they say so. The slab is Cu64, with its lowest 32 atoms held, in a cell of 0.90 nm² by 22.5 Å, with a dipole correction. Its k-mesh is 2×2 shifted for structures and 4×4 shifted for energies, which are extrapolated from a Gaussian smearing of 0.2 eV. Each energy had a search for lower electronic states. rev-vdW-DF2's also tested for a magnet, and the other methods have spin only where it found one. Free molecules and solids were relaxed in rev-vdW-DF2 too, in cells and meshes of their own, and each method has one cutoff for them and the slab. Atoms count as bonded within 1.22 times the sum of their covalent radii plus 0.1 Å, and hollows of different stacking aren't told apart. Wavenumbers are with the slab held still, so by the reduced mass the stretch of a bond to one of its atoms is too low, by up to about half where that atom is much the lighter.", "search": "The learned potential PET-MAD relaxed 40 starts, which were made by docking it at random sites. It then tried 16 changes to the lowest. Another learned potential relaxed 96 more starts. DFT relaxed 4 of the proposed structures.", "known_errors": ["Against 9 binding energies of H, O and small molecules on Ru, Rh and Ir, derived from measurements, the mean absolute error was 0.33 eV (29% of the mean size) in rev-vdW-DF2, 0.49 (43%) in r²SCAN+rVV10, 0.33 (29%) in optB88-vdW and 0.29 (25%) in RPBE. In rev-vdW-DF2, all of them were too strong. RPBE's error is mostly that of NH₃ and two alkanes, which it binds too weakly or not at all. In rev-vdW-DF2, 7 differences between them of over 0.2 eV (0.61 on average) were 25% off, and 100% had the right sign. So rev-vdW-DF2 missed our pass mark (0.2 eV and 25%, with differences under 50% off and 85% right in sign). Trends between faces are barely tested. No measured case had a halogen, a precursor or a large ligand, or was on Mo or a compound.", "A random 75 early fragments were searched again, about three times as hard and from another seed. In rev-vdW-DF2 that found a state over 0.1 eV lower (3% of a mean formation energy) in 6 of them, by at most 0.8 eV. The larger ones among them had had about 50 to 65 starts on PET-MAD, where later ones have 112."], "first_starts_that_became_something_else_on_PET-MAD": {"C2H4* + H*": 1}, "formation_energy_eV": {"reaction": "2 CH4(g) → C2H5* + 1.5 H2(g)", "rev-vdW-DF2": 1.63, "r²SCAN+rVV10": 1.57, "optB88-vdW": 1.61, "RPBE": 2.37, "range": "0.80 eV, 45% of their mean size (0.06 eV without RPBE)", "signs": "agree"}, "in_rev-vdW-DF2": {"bonded": "C to 2 Cu", "bonds_to_the_slab_Å": {"C1–Cu(s)": [2.1, 2.33]}, "own_bonds_Å": {"C1–H2": 1.11, "C1–H3": 1.1, "C1–C4": 1.53, "C4–H5": 1.1, "C4–H6": 1.1, "C4–H7": 1.1}, "bader_charge_e": -0.25, "bader_charges_e": {"C1": -0.26, "H2": -0.01, "H3": 0.01, "C4": 0.03, "H5": 0.0, "H6": -0.0, "H7": -0.01}, "work_function_eV": {"clean": 5.02, "with_it": 4.61}, "d_band_centre_of_the_bonded_atoms_when_clean_eV": -2.44, "largest_move_of_a_slab_atom_Å": 0.15, "wavenumbers_cm-1": "36 75 131 182 214 322 482 881 930 963 1121 1199 1351 1361 1418 1429 2800 2890 2932 2948 2986", "structure_Å": "C1 0.00 0.00 1.95; H2 -1.08 -0.22 2.10; H3 0.51 -0.91 2.32; C4 0.38 1.22 2.78; H5 0.13 1.06 3.85; H6 1.46 1.44 2.72; H7 -0.15 2.13 2.46; Cu(s) -1.40 -0.03 0.08; Cu(s) 1.07 -0.02 0.13"}, "run_times": ["a search for a fragment's poses with the learned potential PET-MAD (71 atoms): 153 s on 16 vCPUs (AMD EPYC).", "relaxations with a learned potential, and not DFT (71 atoms): 9 s on one shared H100.", "rev-vdW-DF2 relaxation of a slab, 5 runs (64 to 71 atoms): 33 to 125 s each on 16 vCPUs (AMD EPYC).", "rev-vdW-DF2 single point on a slab, with a search for lower electronic states, 3 runs (64 to 71 atoms): 61 to 464 s each on 16 vCPUs (AMD EPYC, Intel Xeon).", "r²SCAN+rVV10 single point on a slab, with a search for lower electronic states, 2 runs (64 to 71 atoms): 156 to 182 s each on 16 vCPUs (AMD EPYC, Intel Xeon).", "optB88-vdW single point on a slab, with a search for lower electronic states, 2 runs (64 to 71 atoms): 51 to 84 s each on 16 vCPUs (AMD EPYC, Intel Xeon).", "RPBE single point on a slab, with a search for lower electronic states, 2 runs (64 to 71 atoms): 42 to 55 s each on 16 vCPUs (AMD EPYC).", "rev-vdW-DF2 force constants of an adsorbate by finite differences in the DFT code, 2 runs (71 atoms): 257 to 291 s each on 16 vCPUs (AMD EPYC)."]}